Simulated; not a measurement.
{"material": "amorphous Ti₀.₆Ta₀.₄O₂.₂ on GaN", "family": "amorphous insulators on GaN and silicon carbide", "design": {"channel": "GaN", "host": "Ti", "guest": "Ta", "share": 0.4, "nitrogen": 0}, "what": "one periodic stack of amorphous Ti₀.₆Ta₀.₄O₂.₂ and GaN(0001), with two interfaces", "formula": "Ga120Ta14Ti21H18N120O86", "method": "Quenched from the melt with the learned potential PET-MAD, and partly relaxed in r²SCAN with the channel's inner planes held. The barriers use this stack's line-up, HSE06 edges for the channel, and dielectric-dependent PBE0 edges for the vibrating glass. The channel is two mirrored halves, whose backs are capped with hydrogen and face each other across a gap.", "check_against_measurements": {"summary": "Barriers for holes were compared with 18 photoemission values from three groups, mostly of simple oxides on GaN. A change of insulator within one group's values was 0.63 eV off, against 1.03 eV for predicting no change, but among the metal oxides alone it was hardly better than predicting no change. Barriers for electrons failed the same check (1.6 eV off, no better than no change), and oxynitrides, the interface's own dipole and the other properties are unchecked.", "properties": {"barrier for holes": {"bar": "missed, with an error in a change of 0.63 eV, where 0.5 was allowed and predicting no change gives 1.03", "least_change_taken_as_resolved": "0.65 eV"}}, "failed": {"barrier for electrons": "an error in a change of 1.63 eV, against a bar of 0.50 and 1.60 for predicting no change"}}, "known_limit": "Against 12 measured cases on GaN and SiC, ten of this method's conduction edges were within about 0.8 eV, as often high as low. MgO's was about 3 eV too low, and that of an oxide of Al and Ti 1.5 eV too high. So a change in the barrier for electrons between insulators was no better than predicting none.", "caveats": ["By our own rule, a cell is partly crystallised if its cations' strongest Bragg peak is over half a perfect crystal's. Glassy ones have 0.15 to 0.4 of it, and some lie between.", "The hybrid's gaps of these glasses can miss those of real films by about 2 eV either way. Silica's is 9.9 eV against a measured 8.9 (Afanas'ev and Stesmans, 2000), and MgO's barriers on GaN are 2.3 eV for holes and 0.1 for electrons, against a measured 1.2 and 2.8 (Supardan and colleagues, 2019)."], "against_photoemission": "This very pair wasn't compared. In the check's TiO₂ on GaN, the insulator's conduction edge over the channel's valence edge is 0.53 eV above one group's measured value, and the barrier for holes is 0.34 eV above one group's measured value. This design may miss by another amount.", "quench_ps": 13.8, "partly_crystallised": false, "strongest_bragg_peak_of_the_cations": 0.259, "barriers_ev": {"electrons": 1.074, "holes": 0.751}, "r2scan_gap_at_one_k_point_ev": 2.151, "largest_force_left_ev_angstrom": 0.066, "structure_from_learned_potential": {"lattice_angstrom": [[9.567, 5.524, 0.0], [-9.567, 5.524, 0.0], [0.0, 0.0, 47.089]], "sites_fractional": [["Ga", 0.9991, 0.5011, 0.5959], ["Ga", 0.1655, 0.8356, 0.5955], ["Ga", 0.0026, 0.0072, 0.5965], ["Ga", 0.1668, 0.338, 0.595], ["Ga", 0.3319, 0.6671, 0.5965], ["Ga", 0.3325, 0.1699, 0.5946], ["Ga", 0.5054, 0.5082, 0.5964], ["Ga", 0.6705, 0.8359, 0.5947], ["Ga", 0.4977, 0.0006, 0.5947], ["Ga", 0.6658, 0.3345, 0.5968], ["Ga", 0.8379, 0.6728, 0.5956], ["Ga", 0.8283, 0.1639, 0.5957], ["N", 0.1661, 0.6683, 0.5822], ["N", 0.3313, 0.0016, 0.5816], ["N", 0.1686, 0.1723, 0.5819], ["N", 0.3359, 0.503, 0.5825], ["N", 0.5, 0.8338, 0.5831], ["N", 0.5014, 0.3385, 0.5828], ["N", 0.6714, 0.6708, 0.5812], ["N", 0.8357, 0.0025, 0.5816], ["N", 0.6645, 0.1686, 0.5819], ["N", 0.8321, 0.5016, 0.5833], ["N", 0.0013, 0.8402, 0.5822], ["N", 0.9959, 0.3323, 0.5824], ["Ga", 0.1669, 0.667, 0.5409], ["Ga", 0.3328, 1.0, 0.5405], ["Ga", 0.1666, 0.167, 0.5406], ["Ga", 0.334, 0.5003, 0.5409], ["Ga", 0.4999, 0.833, 0.541], ["Ga", 0.5006, 0.3345, 0.5411], ["Ga", 0.6673, 0.667, 0.5404], ["Ga", 0.8341, 0.0003, 0.5406], ["Ga", 0.6667, 0.1674, 0.5407], ["Ga", 0.833, 0.5001, 0.5412], ["Ga", 0.0, 0.8344, 0.5408], ["Ga", 0.999, 0.3329, 0.5409], ["N", 0.0, 0.5, 0.5271], ["N", 0.1667, 0.8333, 0.5271], ["N", 0.0, 0.0, 0.5271], ["N", 0.1667, 0.3333, 0.5271], ["N", 0.3333, 0.6667, 0.5271], ["N", 0.3333, 0.1667, 0.5271], ["N", 0.5, 0.5, 0.5271], ["N", 0.6667, 0.8333, 0.5271], ["N", 0.5, 0.0, 0.5271], ["N", 0.6667, 0.3333, 0.5271], ["N", 0.8333, 0.6667, 0.5271], ["N", 0.8333, 0.1667, 0.5271], ["Ga", 0.0, 0.5, 0.4855], ["Ga", 0.1667, 0.8333, 0.4855], ["Ga", 0.0, 0.0, 0.4855], ["Ga", 0.1667, 0.3333, 0.4855], ["Ga", 0.3333, 0.6667, 0.4855], ["Ga", 0.3333, 0.1667, 0.4855], ["Ga", 0.5, 0.5, 0.4855], ["Ga", 0.6667, 0.8333, 0.4855], ["Ga", 0.5, 0.0, 0.4855], ["Ga", 0.6667, 0.3333, 0.4855], ["Ga", 0.8333, 0.6667, 0.4855], ["Ga", 0.8333, 0.1667, 0.4855], ["N", 0.1667, 0.6667, 0.4719], ["N", 0.3333, 1.0, 0.4719], ["N", 0.1667, 0.1667, 0.4719], ["N", 0.3333, 0.5, 0.4719], ["N", 0.5, 0.8333, 0.4719], ["N", 0.5, 0.3333, 0.4719], ["N", 0.6667, 0.6667, 0.4719], ["N", 0.8333, 1.0, 0.4719], ["N", 0.6667, 0.1667, 0.4719], ["N", 0.8333, 0.5, 0.4719], ["N", 0.0, 0.8333, 0.4719], ["N", 1.0, 0.3333, 0.4719], ["Ga", 0.1667, 0.6667, 0.4304], ["Ga", 0.3333, 1.0, 0.4304], ["Ga", 0.1667, 0.1667, 0.4304], ["Ga", 0.3333, 0.5, 0.4304], ["Ga", 0.5, 0.8333, 0.4304], ["Ga", 0.5, 0.3333, 0.4304], ["Ga", 0.6667, 0.6667, 0.4304], ["Ga", 0.8333, 1.0, 0.4304], ["Ga", 0.6667, 0.1667, 0.4304], ["Ga", 0.8333, 0.5, 0.4304], ["Ga", 0.0, 0.8333, 0.4304], ["Ga", 1.0, 0.3333, 0.4304], ["N", 0.0, 0.5, 0.4168], ["N", 0.1667, 0.8333, 0.4168], ["N", 0.0, 0.0, 0.4168], ["N", 0.1667, 0.3333, 0.4168], ["N", 0.3333, 0.6667, 0.4168], ["N", 0.3333, 0.1667, 0.4168], ["N", 0.5, 0.5, 0.4168], ["N", 0.6667, 0.8333, 0.4168], ["N", 0.5, 0.0, 0.4168], ["N", 0.6667, 0.3333, 0.4168], ["N", 0.8333, 0.6667, 0.4168], ["N", 0.8333, 0.1667, 0.4168], ["Ga", 0.0, 0.5, 0.3752], ["Ga", 0.1667, 0.8333, 0.3752], ["Ga", 0.0, 0.0, 0.3752], ["Ga", 0.1667, 0.3333, 0.3752], ["Ga", 0.3333, 0.6667, 0.3752], ["Ga", 0.3333, 0.1667, 0.3752], ["Ga", 0.5, 0.5, 0.3752], ["Ga", 0.6667, 0.8333, 0.3752], ["Ga", 0.5, 0.0, 0.3752], ["Ga", 0.6667, 0.3333, 0.3752], ["Ga", 0.8333, 0.6667, 0.3752], ["Ga", 0.8333, 0.1667, 0.3752], ["N", 0.1667, 0.6667, 0.3616], ["N", 0.3333, 1.0, 0.3616], ["N", 0.1667, 0.1667, 0.3616], ["N", 0.3333, 0.5, 0.3616], ["N", 0.5, 0.8333, 0.3616], ["N", 0.5, 0.3333, 0.3616], ["N", 0.6667, 0.6667, 0.3616], ["N", 0.8333, 1.0, 0.3616], ["N", 0.6667, 0.1667, 0.3616], ["N", 0.8333, 0.5, 0.3616], ["N", 0.0, 0.8333, 0.3616], ["N", 1.0, 0.3333, 0.3616], ["H", 0.3333, 1.0, 0.34], ["H", 0.1667, 0.1667, 0.34], ["H", 0.3333, 0.5, 0.34], ["H", 0.5, 0.8333, 0.34], ["H", 0.6667, 0.6667, 0.34], ["H", 0.6667, 0.1667, 0.34], ["H", 0.8333, 0.5, 0.34], ["H", 0.0, 0.8333, 0.34], ["H", 1.0, 0.3333, 0.34], ["Ga", 0.0034, 0.5065, 0.0018], ["Ga", 0.17, 0.837, 0.9988], ["Ga", 0.0061, 0.0063, 0.9978], ["Ga", 0.1695, 0.3421, 0.9991], ["Ga", 0.3347, 0.6711, 0.0033], ["Ga", 0.3342, 0.1749, 0.9996], ["Ga", 0.4986, 0.503, 0.0012], ["Ga", 0.6709, 0.8392, 0.0064], ["Ga", 0.5036, 0.0091, 0.0004], ["Ga", 0.6676, 0.3422, 0.0002], ["Ga", 0.839, 0.6707, 0.0011], ["Ga", 0.8307, 0.1681, 0.0013], ["N", 0.1697, 0.6746, 0.0154], ["N", 0.3339, 0.0063, 0.0127], ["N", 0.1668, 0.1737, 0.013], ["N", 0.3348, 0.5042, 0.0151], ["N", 0.5048, 0.8414, 0.014], ["N", 0.4994, 0.3372, 0.0145], ["N", 0.6693, 0.6704, 0.0136], ["N", 0.8398, 0.0032, 0.0141], ["N", 0.6668, 0.1752, 0.0143], ["N", 0.836, 0.5041, 0.0148], ["N", 0.0045, 0.8404, 0.013], ["N", 0.9997, 0.3348, 0.0132], ["Ga", 0.1664, 0.6681, 0.0559], ["Ga", 0.3326, 0.0006, 0.0545], ["Ga", 0.1668, 0.1676, 0.0545], ["Ga", 0.333, 0.4993, 0.0558], ["Ga", 0.4996, 0.8346, 0.0561], ["Ga", 0.4997, 0.3328, 0.0553], ["Ga", 0.6669, 0.6654, 0.0558], ["Ga", 0.8364, 0.0017, 0.0558], ["Ga", 0.6664, 0.1683, 0.0553], ["Ga", 0.8335, 0.4999, 0.0556], ["Ga", 0.0014, 0.835, 0.0546], ["Ga", 0.0006, 0.3336, 0.0549], ["N", 0.0, 0.5, 0.0687], ["N", 0.1667, 0.8333, 0.0687], ["N", 0.0, 0.0, 0.0687], ["N", 0.1667, 0.3333, 0.0687], ["N", 0.3333, 0.6667, 0.0687], ["N", 0.3333, 0.1667, 0.0687], ["N", 0.5, 0.5, 0.0687], ["N", 0.6667, 0.8333, 0.0687], ["N", 0.5, 0.0, 0.0687], ["N", 0.6667, 0.3333, 0.0687], ["N", 0.8333, 0.6667, 0.0687], ["N", 0.8333, 0.1667, 0.0687], ["Ga", 0.0, 0.5, 0.1103], ["Ga", 0.1667, 0.8333, 0.1103], ["Ga", 0.0, 0.0, 0.1103], ["Ga", 0.1667, 0.3333, 0.1103], ["Ga", 0.3333, 0.6667, 0.1103], ["Ga", 0.3333, 0.1667, 0.1103], ["Ga", 0.5, 0.5, 0.1103], ["Ga", 0.6667, 0.8333, 0.1103], ["Ga", 0.5, 0.0, 0.1103], ["Ga", 0.6667, 0.3333, 0.1103], ["Ga", 0.8333, 0.6667, 0.1103], ["Ga", 0.8333, 0.1667, 0.1103], ["N", 0.1667, 0.6667, 0.1239], ["N", 0.3333, 1.0, 0.1239], ["N", 0.1667, 0.1667, 0.1239], ["N", 0.3333, 0.5, 0.1239], ["N", 0.5, 0.8333, 0.1239], ["N", 0.5, 0.3333, 0.1239], ["N", 0.6667, 0.6667, 0.1239], ["N", 0.8333, 1.0, 0.1239], ["N", 0.6667, 0.1667, 0.1239], ["N", 0.8333, 0.5, 0.1239], ["N", 0.0, 0.8333, 0.1239], ["N", 1.0, 0.3333, 0.1239], ["Ga", 0.1667, 0.6667, 0.1655], ["Ga", 0.3333, 1.0, 0.1655], ["Ga", 0.1667, 0.1667, 0.1655], ["Ga", 0.3333, 0.5, 0.1655], ["Ga", 0.5, 0.8333, 0.1655], ["Ga", 0.5, 0.3333, 0.1655], ["Ga", 0.6667, 0.6667, 0.1655], ["Ga", 0.8333, 1.0, 0.1655], ["Ga", 0.6667, 0.1667, 0.1655], ["Ga", 0.8333, 0.5, 0.1655], ["Ga", 0.0, 0.8333, 0.1655], ["Ga", 1.0, 0.3333, 0.1655], ["N", 0.0, 0.5, 0.1791], ["N", 0.1667, 0.8333, 0.1791], ["N", 0.0, 0.0, 0.1791], ["N", 0.1667, 0.3333, 0.1791], ["N", 0.3333, 0.6667, 0.1791], ["N", 0.3333, 0.1667, 0.1791], ["N", 0.5, 0.5, 0.1791], ["N", 0.6667, 0.8333, 0.1791], ["N", 0.5, 0.0, 0.1791], ["N", 0.6667, 0.3333, 0.1791], ["N", 0.8333, 0.6667, 0.1791], ["N", 0.8333, 0.1667, 0.1791], ["Ga", 0.0, 0.5, 0.2206], ["Ga", 0.1667, 0.8333, 0.2206], ["Ga", 0.0, 0.0, 0.2206], ["Ga", 0.1667, 0.3333, 0.2206], ["Ga", 0.3333, 0.6667, 0.2206], ["Ga", 0.3333, 0.1667, 0.2206], ["Ga", 0.5, 0.5, 0.2206], ["Ga", 0.6667, 0.8333, 0.2206], ["Ga", 0.5, 0.0, 0.2206], ["Ga", 0.6667, 0.3333, 0.2206], ["Ga", 0.8333, 0.6667, 0.2206], ["Ga", 0.8333, 0.1667, 0.2206], ["N", 0.1667, 0.6667, 0.2342], ["N", 0.3333, 1.0, 0.2342], ["N", 0.1667, 0.1667, 0.2342], ["N", 0.3333, 0.5, 0.2342], ["N", 0.5, 0.8333, 0.2342], ["N", 0.5, 0.3333, 0.2342], ["N", 0.6667, 0.6667, 0.2342], ["N", 0.8333, 1.0, 0.2342], ["N", 0.6667, 0.1667, 0.2342], ["N", 0.8333, 0.5, 0.2342], ["N", 0.0, 0.8333, 0.2342], ["N", 1.0, 0.3333, 0.2342], ["H", 0.3333, 1.0, 0.2559], ["H", 0.1667, 0.1667, 0.2559], ["H", 0.3333, 0.5, 0.2559], ["H", 0.5, 0.8333, 0.2559], ["H", 0.6667, 0.6667, 0.2559], ["H", 0.6667, 0.1667, 0.2559], ["H", 0.8333, 0.5, 0.2559], ["H", 0.0, 0.8333, 0.2559], ["H", 1.0, 0.3333, 0.2559], ["O", 0.7075, 0.343, 0.8767], ["O", 0.247, 0.0127, 0.9082], ["O", 0.8972, 0.0959, 0.6801], ["Ti", 0.6337, 0.9275, 0.7624], ["Ta", 0.6552, 0.5097, 0.9367], ["Ti", 0.9427, 0.9915, 0.8617], ["O", 0.156, 0.3532, 0.6344], ["O", 0.2491, 0.54, 0.7449], ["Ti", 0.1995, 0.6587, 0.72], ["O", 0.0041, 0.4961, 0.6349], ["O", 0.2463, 0.6225, 0.8036], ["O", 0.1011, 0.9765, 0.8554], ["Ta", 0.3529, 0.5737, 0.7825], ["Ta", 0.8708, 0.1854, 0.8078], ["O", 0.5554, 0.022, 0.7467], ["O", 0.7097, 0.2062, 0.8257], ["O", 0.5493, 0.5583, 0.6339], ["Ti", 0.8355, 0.8184, 0.7179], ["O", 0.3455, 0.8376, 0.7114], ["O", 0.3216, 0.7899, 0.9194], ["O", 0.2472, 0.806, 0.8649], ["O", 0.7189, 0.0081, 0.7949], ["O", 0.8162, 0.2342, 0.7209], ["O", 0.0099, 0.5111, 0.7262], ["Ti", 0.3769, 0.3716, 0.8216], ["O", 0.2904, 0.1767, 0.8097], ["O", 0.5066, 0.064, 0.9115], ["Ta", 0.8999, 0.433, 0.8948], ["Ta", 0.4827, 0.1553, 0.6521], ["Ta", 0.5789, 0.478, 0.7197], ["O", 0.2788, 0.5767, 0.6942], ["O", 0.6077, 0.0117, 0.6832], ["O", 0.7771, 0.9617, 0.737], ["O", 0.7791, 0.8305, 0.8656], ["O", 0.4972, 0.0152, 0.9614], ["O", 0.7706, 0.1057, 0.966], ["Ti", 0.9939, 0.6931, 0.9377], ["Ti", 0.0483, 0.7723, 0.6659], ["Ta", 0.1539, 0.5232, 0.6579], ["O", 0.5035, 0.7453, 0.7686], ["O", 0.2813, 0.3683, 0.7846], ["O", 0.0106, 0.3427, 0.8876], ["Ti", 0.3505, 0.9521, 0.9323], ["O", 0.2727, 0.3459, 0.8534], ["Ta", 0.6998, 0.6811, 0.6571], ["O", 0.387, 0.4071, 0.7241], ["O", 0.5471, 0.3735, 0.8288], ["O", 0.4577, 0.5602, 0.8134], ["O", 0.4237, 0.1019, 0.8559], ["O", 0.3445, 0.1726, 0.6343], ["O", 0.7827, 0.1145, 0.6331], ["O", 0.0342, 0.534, 0.9638], ["O", 0.492, 0.7528, 0.8787], ["Ti", 0.0754, 0.1984, 0.6592], ["O", 0.6594, 0.6537, 0.7333], ["O", 0.3292, 0.6724, 0.965], ["O", 0.6188, 0.5108, 0.682], ["Ti", 0.0814, 0.0293, 0.9236], ["O", 0.888, 0.5487, 0.7715], ["O", 0.9114, 0.1152, 0.8425], ["O", 0.6399, 0.305, 0.6363], ["O", 0.142, 0.8287, 0.6339], ["O", 0.8503, 0.2819, 0.7746], ["Ti", 0.1815, 0.0706, 0.7085], ["O", 0.1094, 0.6535, 0.6807], ["Ti", 0.1881, 0.3783, 0.884], ["O", 0.0676, 0.5867, 0.9141], ["Ti", 0.3146, 0.7014, 0.8848], ["Ta", 0.0892, 0.5684, 0.8314], ["O", 0.1701, 0.8384, 0.9592], ["O", 0.8235, 0.5377, 0.9166], ["O", 0.9556, 0.5368, 0.8605], ["O", 0.6606, 0.3796, 0.9628], ["O", 0.6632, 0.6788, 0.92], ["O", 0.4964, 0.3866, 0.9164], ["Ti", 0.9056, 0.1392, 0.7191], ["Ti", 0.1911, 0.5514, 0.9441], ["O", 0.4734, 0.0037, 0.6338], ["O", 0.0233, 0.0265, 0.9589], ["O", 0.2092, 0.2168, 0.6853], ["O", 0.2038, 0.2517, 0.9117], ["O", 0.8532, 0.695, 0.6354], ["Ta", 0.1672, 0.1333, 0.7802], ["O", 0.9649, 0.0416, 0.8987], ["O", 0.3226, 0.2037, 0.9607], ["O", 0.9173, 0.7753, 0.7459], ["O", 0.1989, 0.3901, 0.9603], ["O", 0.8768, 0.7367, 0.6872], ["O", 0.6917, 0.8356, 0.6339], ["O", 0.8435, 0.6648, 0.9623], ["O", 0.2505, 0.1247, 0.745], ["Ti", 0.6601, 0.7986, 0.895], ["O", 0.9979, 0.3869, 0.8196], ["O", 0.4458, 0.1361, 0.6926], ["O", 0.0266, 0.0573, 0.6347], ["O", 0.0795, 0.3546, 0.6832], ["O", 0.6705, 0.3852, 0.7347], ["Ta", 0.0274, 0.7456, 0.7739], ["O", 0.0091, 0.1526, 0.7898], ["Ti", 0.4905, 0.0069, 0.7104], ["Ti", 0.728, 0.9864, 0.6606], ["Ta", 0.5979, 0.2542, 0.846], ["O", 0.4987, 0.5039, 0.9623], ["O", 0.7015, 0.8136, 0.6848], ["Ta", 0.8469, 0.3963, 0.7459], ["O", 0.9997, 0.0021, 0.716], ["O", 0.3048, 0.6405, 0.6352], ["O", 0.2821, 0.5264, 0.9099], ["O", 0.0812, 0.9384, 0.7859], ["O", 0.9996, 0.83, 0.9183], ["O", 0.1688, 0.7509, 0.7531], ["O", 0.1581, 0.9214, 0.6882], ["Ta", 0.6698, 0.0931, 0.9328], ["Ti", 0.2198, 0.4044, 0.7151], ["O", 0.0779, 0.2592, 0.7347], ["Ti", 0.3396, 0.3454, 0.9396], ["Ti", 0.2507, 0.9717, 0.8689], ["O", 0.2133, 0.5532, 0.8596], ["O", 0.0579, 0.7028, 0.8124], ["O", 0.7972, 0.2704, 0.9204], ["O", 0.6906, 0.9551, 0.9151]]}, "structure_after_r2scan": {"lattice_angstrom": [[9.567, 5.524, 0.0], [-9.567, 5.524, 0.0], [0.0, 0.0, 47.089]], "sites_fractional": [["Ga", 0.9992, 0.4971, 0.5963], ["Ga", 0.1643, 0.8314, 0.5958], ["Ga", 0.0006, 0.0023, 0.5955], ["Ga", 0.1658, 0.3333, 0.5949], ["Ga", 0.3309, 0.6629, 0.5968], ["Ga", 0.3321, 0.1666, 0.5943], ["Ga", 0.5036, 0.5034, 0.5958], ["Ga", 0.6701, 0.8314, 0.5948], ["Ga", 0.4971, 0.9978, 0.5947], ["Ga", 0.6652, 0.3312, 0.5965], ["Ga", 0.8366, 0.6686, 0.5952], ["Ga", 0.8268, 0.1591, 0.596], ["N", 0.1657, 0.6646, 0.5823], ["N", 0.33, 0.9977, 0.5816], ["N", 0.1679, 0.1687, 0.5816], ["N", 0.3346, 0.4994, 0.5823], ["N", 0.4993, 0.8304, 0.5834], ["N", 0.501, 0.335, 0.5824], ["N", 0.6704, 0.6668, 0.581], ["N", 0.8336, 0.9984, 0.5812], ["N", 0.6641, 0.1653, 0.5819], ["N", 0.8326, 0.4982, 0.5833], ["N", 0.0005, 0.8359, 0.5819], ["N", 0.9949, 0.3281, 0.5825], ["Ga", 0.1666, 0.6664, 0.5411], ["Ga", 0.3325, 0.9994, 0.5405], ["Ga", 0.1668, 0.167, 0.5405], ["Ga", 0.3338, 0.5001, 0.5409], ["Ga", 0.4997, 0.8326, 0.5412], ["Ga", 0.5006, 0.3341, 0.541], ["Ga", 0.6674, 0.6667, 0.5403], ["Ga", 0.8336, 0.0, 0.5405], ["Ga", 0.6667, 0.1669, 0.5408], ["Ga", 0.8332, 0.4996, 0.5412], ["Ga", 0.0001, 0.834, 0.5407], ["Ga", 0.9988, 0.3324, 0.5411], ["N", 0.0, 0.5, 0.5271], ["N", 0.1667, 0.8333, 0.5271], ["N", 0.0, 0.0, 0.5271], ["N", 0.1667, 0.3333, 0.5271], ["N", 0.3333, 0.6667, 0.5271], ["N", 0.3333, 0.1667, 0.5271], ["N", 0.5, 0.5, 0.5271], ["N", 0.6667, 0.8333, 0.5271], ["N", 0.5, 0.0, 0.5271], ["N", 0.6667, 0.3333, 0.5271], ["N", 0.8333, 0.6667, 0.5271], ["N", 0.8333, 0.1667, 0.5271], ["Ga", 0.0, 0.5, 0.4855], ["Ga", 0.1667, 0.8333, 0.4855], ["Ga", 0.0, 0.0, 0.4855], ["Ga", 0.1667, 0.3333, 0.4855], ["Ga", 0.3333, 0.6667, 0.4855], ["Ga", 0.3333, 0.1667, 0.4855], ["Ga", 0.5, 0.5, 0.4855], ["Ga", 0.6667, 0.8333, 0.4855], ["Ga", 0.5, 0.0, 0.4855], ["Ga", 0.6667, 0.3333, 0.4855], ["Ga", 0.8333, 0.6667, 0.4855], ["Ga", 0.8333, 0.1667, 0.4855], ["N", 0.1667, 0.6667, 0.4719], ["N", 0.3333, 1.0, 0.4719], ["N", 0.1667, 0.1667, 0.4719], ["N", 0.3333, 0.5, 0.4719], ["N", 0.5, 0.8333, 0.4719], ["N", 0.5, 0.3333, 0.4719], ["N", 0.6667, 0.6667, 0.4719], ["N", 0.8333, 1.0, 0.4719], ["N", 0.6667, 0.1667, 0.4719], ["N", 0.8333, 0.5, 0.4719], ["N", 0.0, 0.8333, 0.4719], ["N", 1.0, 0.3333, 0.4719], ["Ga", 0.1667, 0.6667, 0.4304], ["Ga", 0.3333, 1.0, 0.4304], ["Ga", 0.1667, 0.1667, 0.4304], ["Ga", 0.3333, 0.5, 0.4304], ["Ga", 0.5, 0.8333, 0.4304], ["Ga", 0.5, 0.3333, 0.4304], ["Ga", 0.6667, 0.6667, 0.4304], ["Ga", 0.8333, 1.0, 0.4304], ["Ga", 0.6667, 0.1667, 0.4304], ["Ga", 0.8333, 0.5, 0.4304], ["Ga", 0.0, 0.8333, 0.4304], ["Ga", 1.0, 0.3333, 0.4304], ["N", 0.0, 0.5, 0.4168], ["N", 0.1667, 0.8333, 0.4168], ["N", 0.0, 0.0, 0.4168], ["N", 0.1667, 0.3333, 0.4168], ["N", 0.3333, 0.6667, 0.4168], ["N", 0.3333, 0.1667, 0.4168], ["N", 0.5, 0.5, 0.4168], ["N", 0.6667, 0.8333, 0.4168], ["N", 0.5, 0.0, 0.4168], ["N", 0.6667, 0.3333, 0.4168], ["N", 0.8333, 0.6667, 0.4168], ["N", 0.8333, 0.1667, 0.4168], ["Ga", 0.0, 0.5, 0.3752], ["Ga", 0.1667, 0.8333, 0.3752], ["Ga", 0.0, 0.0, 0.3752], ["Ga", 0.1667, 0.3333, 0.3752], ["Ga", 0.3333, 0.6667, 0.3752], ["Ga", 0.3333, 0.1667, 0.3752], ["Ga", 0.5, 0.5, 0.3752], ["Ga", 0.6667, 0.8333, 0.3752], ["Ga", 0.5, 0.0, 0.3752], ["Ga", 0.6667, 0.3333, 0.3752], ["Ga", 0.8333, 0.6667, 0.3752], ["Ga", 0.8333, 0.1667, 0.3752], ["N", 0.1667, 0.6667, 0.3616], ["N", 0.3333, 1.0, 0.3616], ["N", 0.1667, 0.1667, 0.3616], ["N", 0.3333, 0.5, 0.3616], ["N", 0.5, 0.8333, 0.3616], ["N", 0.5, 0.3333, 0.3616], ["N", 0.6667, 0.6667, 0.3616], ["N", 0.8333, 1.0, 0.3616], ["N", 0.6667, 0.1667, 0.3616], ["N", 0.8333, 0.5, 0.3616], ["N", 0.0, 0.8333, 0.3616], ["N", 1.0, 0.3333, 0.3616], ["H", 0.3333, 1.0, 0.34], ["H", 0.1667, 0.1667, 0.34], ["H", 0.3333, 0.5, 0.34], ["H", 0.5, 0.8333, 0.34], ["H", 0.6667, 0.6667, 0.34], ["H", 0.6667, 0.1667, 0.34], ["H", 0.8333, 0.5, 0.34], ["H", 0.0, 0.8333, 0.34], ["H", 1.0, 0.3333, 0.34], ["Ga", 0.0004, 0.5014, 0.0018], ["Ga", 0.1684, 0.8324, 0.9979], ["Ga", 0.0053, 0.0016, 0.9974], ["Ga", 0.1676, 0.3359, 0.9997], ["Ga", 0.3325, 0.667, 0.0014], ["Ga", 0.334, 0.1698, 0.9994], ["Ga", 0.4973, 0.4994, 0.0006], ["Ga", 0.6715, 0.8398, 0.0052], ["Ga", 0.5019, 0.0038, 0.0003], ["Ga", 0.6662, 0.3379, 0.0], ["Ga", 0.8369, 0.6671, 0.0001], ["Ga", 0.8277, 0.1609, 0.0008], ["N", 0.1685, 0.6701, 0.0148], ["N", 0.3323, 0.0013, 0.0126], ["N", 0.1666, 0.1688, 0.0129], ["N", 0.3335, 0.5014, 0.0145], ["N", 0.502, 0.8357, 0.0136], ["N", 0.4983, 0.3342, 0.0143], ["N", 0.668, 0.6686, 0.0128], ["N", 0.8415, 0.0003, 0.0146], ["N", 0.6655, 0.1709, 0.0141], ["N", 0.8339, 0.5009, 0.0146], ["N", 0.0031, 0.8354, 0.0125], ["N", 0.997, 0.3294, 0.0129], ["Ga", 0.1667, 0.6679, 0.0554], ["Ga", 0.3323, 0.0, 0.0544], ["Ga", 0.1666, 0.1669, 0.0545], ["Ga", 0.3331, 0.4997, 0.0554], ["Ga", 0.4991, 0.8337, 0.0557], ["Ga", 0.4995, 0.3326, 0.0552], ["Ga", 0.667, 0.6656, 0.0553], ["Ga", 0.8364, 0.0012, 0.0558], ["Ga", 0.6663, 0.1679, 0.0551], ["Ga", 0.8331, 0.4997, 0.0554], ["Ga", 0.0011, 0.8342, 0.0542], ["Ga", 0.9999, 0.3328, 0.0548], ["N", 0.0, 0.5, 0.0687], ["N", 0.1667, 0.8333, 0.0687], ["N", 0.0, 0.0, 0.0687], ["N", 0.1667, 0.3333, 0.0687], ["N", 0.3333, 0.6667, 0.0687], ["N", 0.3333, 0.1667, 0.0687], ["N", 0.5, 0.5, 0.0687], ["N", 0.6667, 0.8333, 0.0687], ["N", 0.5, 0.0, 0.0687], ["N", 0.6667, 0.3333, 0.0687], ["N", 0.8333, 0.6667, 0.0687], ["N", 0.8333, 0.1667, 0.0687], ["Ga", 0.0, 0.5, 0.1103], ["Ga", 0.1667, 0.8333, 0.1103], ["Ga", 0.0, 0.0, 0.1103], ["Ga", 0.1667, 0.3333, 0.1103], ["Ga", 0.3333, 0.6667, 0.1103], ["Ga", 0.3333, 0.1667, 0.1103], ["Ga", 0.5, 0.5, 0.1103], ["Ga", 0.6667, 0.8333, 0.1103], ["Ga", 0.5, 0.0, 0.1103], ["Ga", 0.6667, 0.3333, 0.1103], ["Ga", 0.8333, 0.6667, 0.1103], ["Ga", 0.8333, 0.1667, 0.1103], ["N", 0.1667, 0.6667, 0.1239], ["N", 0.3333, 1.0, 0.1239], ["N", 0.1667, 0.1667, 0.1239], ["N", 0.3333, 0.5, 0.1239], ["N", 0.5, 0.8333, 0.1239], ["N", 0.5, 0.3333, 0.1239], ["N", 0.6667, 0.6667, 0.1239], ["N", 0.8333, 1.0, 0.1239], ["N", 0.6667, 0.1667, 0.1239], ["N", 0.8333, 0.5, 0.1239], ["N", 0.0, 0.8333, 0.1239], ["N", 1.0, 0.3333, 0.1239], ["Ga", 0.1667, 0.6667, 0.1655], ["Ga", 0.3333, 1.0, 0.1655], ["Ga", 0.1667, 0.1667, 0.1655], ["Ga", 0.3333, 0.5, 0.1655], ["Ga", 0.5, 0.8333, 0.1655], ["Ga", 0.5, 0.3333, 0.1655], ["Ga", 0.6667, 0.6667, 0.1655], ["Ga", 0.8333, 1.0, 0.1655], ["Ga", 0.6667, 0.1667, 0.1655], ["Ga", 0.8333, 0.5, 0.1655], ["Ga", 0.0, 0.8333, 0.1655], ["Ga", 1.0, 0.3333, 0.1655], ["N", 0.0, 0.5, 0.1791], ["N", 0.1667, 0.8333, 0.1791], ["N", 0.0, 0.0, 0.1791], ["N", 0.1667, 0.3333, 0.1791], ["N", 0.3333, 0.6667, 0.1791], ["N", 0.3333, 0.1667, 0.1791], ["N", 0.5, 0.5, 0.1791], ["N", 0.6667, 0.8333, 0.1791], ["N", 0.5, 0.0, 0.1791], ["N", 0.6667, 0.3333, 0.1791], ["N", 0.8333, 0.6667, 0.1791], ["N", 0.8333, 0.1667, 0.1791], ["Ga", 0.0, 0.5, 0.2206], ["Ga", 0.1667, 0.8333, 0.2206], ["Ga", 0.0, 0.0, 0.2206], ["Ga", 0.1667, 0.3333, 0.2206], ["Ga", 0.3333, 0.6667, 0.2206], ["Ga", 0.3333, 0.1667, 0.2206], ["Ga", 0.5, 0.5, 0.2206], ["Ga", 0.6667, 0.8333, 0.2206], ["Ga", 0.5, 0.0, 0.2206], ["Ga", 0.6667, 0.3333, 0.2206], ["Ga", 0.8333, 0.6667, 0.2206], ["Ga", 0.8333, 0.1667, 0.2206], ["N", 0.1667, 0.6667, 0.2342], ["N", 0.3333, 1.0, 0.2342], ["N", 0.1667, 0.1667, 0.2342], ["N", 0.3333, 0.5, 0.2342], ["N", 0.5, 0.8333, 0.2342], ["N", 0.5, 0.3333, 0.2342], ["N", 0.6667, 0.6667, 0.2342], ["N", 0.8333, 1.0, 0.2342], ["N", 0.6667, 0.1667, 0.2342], ["N", 0.8333, 0.5, 0.2342], ["N", 0.0, 0.8333, 0.2342], ["N", 1.0, 0.3333, 0.2342], ["H", 0.3333, 1.0, 0.2559], ["H", 0.1667, 0.1667, 0.2559], ["H", 0.3333, 0.5, 0.2559], ["H", 0.5, 0.8333, 0.2559], ["H", 0.6667, 0.6667, 0.2559], ["H", 0.6667, 0.1667, 0.2559], ["H", 0.8333, 0.5, 0.2559], ["H", 0.0, 0.8333, 0.2559], ["H", 1.0, 0.3333, 0.2559], ["O", 0.7001, 0.308, 0.8779], ["O", 0.2393, 0.9968, 0.9065], ["O", 0.8965, 0.0789, 0.68], ["Ti", 0.6295, 0.9082, 0.7629], ["Ta", 0.6515, 0.4945, 0.9364], ["Ti", 0.9357, 0.9705, 0.8609], ["O", 0.155, 0.3412, 0.6343], ["O", 0.2493, 0.5278, 0.746], ["Ti", 0.1935, 0.6464, 0.7191], ["O", 0.0054, 0.4861, 0.6353], ["O", 0.243, 0.6082, 0.8047], ["O", 0.0905, 0.9467, 0.8542], ["Ta", 0.3496, 0.5568, 0.7841], ["Ta", 0.868, 0.1721, 0.8078], ["O", 0.554, 0.0034, 0.7465], ["O", 0.6989, 0.1822, 0.8258], ["O", 0.5456, 0.547, 0.6333], ["Ti", 0.8218, 0.793, 0.718], ["O", 0.3414, 0.824, 0.7112], ["O", 0.3257, 0.7989, 0.9147], ["O", 0.2184, 0.7598, 0.8615], ["O", 0.7182, 0.9916, 0.7948], ["O", 0.814, 0.2108, 0.7198], ["O", 0.0095, 0.4829, 0.7259], ["Ti", 0.3678, 0.3447, 0.8217], ["O", 0.2825, 0.1544, 0.8083], ["O", 0.5092, 0.0732, 0.9133], ["Ta", 0.8897, 0.4086, 0.8952], ["Ta", 0.4829, 0.1536, 0.6519], ["Ta", 0.5677, 0.4485, 0.7177], ["O", 0.2742, 0.5645, 0.6948], ["O", 0.6035, 0.9882, 0.6831], ["O", 0.7681, 0.9371, 0.7368], ["O", 0.7673, 0.8143, 0.8643], ["O", 0.4884, 0.9948, 0.9615], ["O", 0.7542, 0.0716, 0.9674], ["Ti", 0.9914, 0.675, 0.9372], ["Ti", 0.0412, 0.7511, 0.6658], ["Ta", 0.1545, 0.5066, 0.6579], ["O", 0.5013, 0.7252, 0.7697], ["O", 0.2794, 0.3511, 0.7839], ["O", 0.0004, 0.3174, 0.8873], ["Ti", 0.3472, 0.949, 0.9318], ["O", 0.2563, 0.3139, 0.8528], ["Ta", 0.6956, 0.6632, 0.6571], ["O", 0.3743, 0.3811, 0.7209], ["O", 0.5332, 0.3381, 0.8308], ["O", 0.4513, 0.5351, 0.8146], ["O", 0.4085, 0.0571, 0.8554], ["O", 0.3446, 0.169, 0.6338], ["O", 0.7786, 0.1022, 0.6332], ["O", 0.0229, 0.5174, 0.9635], ["O", 0.4786, 0.723, 0.8782], ["Ti", 0.0734, 0.1808, 0.6589], ["O", 0.6419, 0.6234, 0.7309], ["O", 0.3163, 0.6553, 0.9628], ["O", 0.6134, 0.4865, 0.6803], ["Ti", 0.0751, 0.009, 0.9228], ["O", 0.8823, 0.5268, 0.7696], ["O", 0.9092, 0.0972, 0.8423], ["O", 0.6407, 0.3005, 0.6358], ["O", 0.1367, 0.8121, 0.634], ["O", 0.8421, 0.2599, 0.774], ["Ti", 0.1716, 0.0444, 0.7086], ["O", 0.1034, 0.6346, 0.681], ["Ti", 0.1776, 0.3566, 0.8831], ["O", 0.067, 0.5693, 0.9138], ["Ti", 0.3018, 0.6733, 0.8853], ["Ta", 0.0849, 0.5568, 0.8323], ["O", 0.1658, 0.825, 0.9583], ["O", 0.8185, 0.5183, 0.9163], ["O", 0.9454, 0.512, 0.8611], ["O", 0.6558, 0.3622, 0.9621], ["O", 0.6592, 0.6608, 0.9182], ["O", 0.4919, 0.3688, 0.9161], ["Ti", 0.9015, 0.1145, 0.7196], ["Ti", 0.1757, 0.5211, 0.9444], ["O", 0.4722, 0.0021, 0.6337], ["O", 0.0177, 0.0085, 0.9582], ["O", 0.2008, 0.1771, 0.6825], ["O", 0.1995, 0.2333, 0.912], ["O", 0.8487, 0.6809, 0.635], ["Ta", 0.1608, 0.1177, 0.7787], ["O", 0.9577, 0.0203, 0.8981], ["O", 0.3216, 0.1821, 0.96], ["O", 0.8926, 0.7489, 0.7478], ["O", 0.1902, 0.3683, 0.9605], ["O", 0.8696, 0.7133, 0.6874], ["O", 0.6928, 0.8235, 0.6337], ["O", 0.837, 0.6494, 0.9614], ["O", 0.2486, 0.107, 0.7443], ["Ti", 0.6506, 0.781, 0.894], ["O", 0.9918, 0.3742, 0.8193], ["O", 0.4519, 0.1262, 0.6926], ["O", 0.0189, 0.0432, 0.6335], ["O", 0.0868, 0.3378, 0.6835], ["O", 0.6672, 0.3621, 0.7322], ["Ta", 0.0137, 0.7258, 0.7738], ["O", 0.0047, 0.1411, 0.7893], ["Ti", 0.4902, 0.9921, 0.7102], ["Ti", 0.7279, 0.972, 0.6602], ["Ta", 0.5838, 0.2183, 0.8475], ["O", 0.4943, 0.4888, 0.9616], ["O", 0.6974, 0.7949, 0.6845], ["Ta", 0.842, 0.374, 0.7449], ["O", 0.9886, 0.9735, 0.7156], ["O", 0.3033, 0.6286, 0.6353], ["O", 0.2703, 0.5073, 0.91], ["O", 0.07, 0.9228, 0.7842], ["O", 0.9959, 0.8088, 0.9168], ["O", 0.1512, 0.7345, 0.7512], ["O", 0.1524, 0.896, 0.6888], ["Ta", 0.6625, 0.0761, 0.9334], ["Ti", 0.2144, 0.3937, 0.7173], ["O", 0.0762, 0.2322, 0.7349], ["Ti", 0.3359, 0.3244, 0.9392], ["Ti", 0.2332, 0.9322, 0.8682], ["O", 0.205, 0.5238, 0.8598], ["O", 0.0445, 0.6819, 0.812], ["O", 0.8008, 0.2537, 0.9234], ["O", 0.6765, 0.9392, 0.9132]]}, "definitions": "The barrier for holes is the channel's valence edge less the insulator's, and that for electrons is the insulator's conduction edge less the channel's. By our own rule, the glass's valence edge passes over one filled level for every 20 anions, which in oxides usually puts it 0.2 to 0.7 eV under the highest, and with nitrogen can put it further. Its conduction edge passes over up to as many empty levels that are spread over fewer than ten atoms.", "run_times": ["r²SCAN and HSE06 on the channel's crystal (4 atoms): 11 s on 16 vCPUs (Intel Xeon).", "melt, quench and vibrations of the glass with PET-MAD, 6 runs (96 atoms): 2,387 to 5,076 s each on 4 vCPUs (AMD EPYC).", "r²SCAN relaxation of the glass in the DFT code, 6 runs (96 atoms): 138 to 1,057 s each on 16 vCPUs (AMD EPYC, Intel Xeon).", "levels of the glass in the DFT code, once with HSE06 and twice with dielectric-dependent PBE0, 6 runs (96 atoms): 223 to 655 s each on 16 vCPUs (AMD EPYC, Intel Xeon).", "melt and quench of the insulator on the channel with PET-MAD, 10 runs (289 atoms): 790 to 1,932 s each on 16 vCPUs (AMD EPYC, Intel Xeon).", "r²SCAN relaxation of the stack in the DFT code, 10 runs (379 atoms): 419 to 1,369 s each on 16 vCPUs (AMD EPYC, Intel Xeon)."]}